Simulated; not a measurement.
{"material": "amorphous Fe₇₆B₁₂Hf₁₂", "nominal_atomic_percent": {"B": 12.0, "Fe": 76.0, "Hf": 12.0}, "how_its_cells_were_made": "The learned potential PET-OMat-S 1.0 cooled 4 melts of about 100 atoms (starting temperature 3500 to 4100 K) at 97 to 110 K/ps, with its pressure corrected to DFT's, to 45% of their starting temperature, and then to 300 K in a few ps. VASP, in r²SCAN at one k-point, with collinear spin from a ferromagnetic start, then relaxed each glass's atoms and volume at 0 K. So fast a quench leaves more disorder than a real glass has, and the composition may really crystallise or unmix.", "cell": "Number 3 of 4. One cell's values scatter about the glass's.", "atoms_in_the_cell": {"B": 12, "Fe": 76, "Hf": 12}, "structure": {"method": "A learned potential's quench, relaxed in r²SCAN by VASP.", "cubic_cell_side_angstrom": 10.689, "positions_angstrom": {"B": [[3.36, 9.02, 10.59], [5.25, 5.33, 6.76], [7.1, 10.52, 8.1], [6.89, 4.56, 6.69], [7.99, 5.14, 8.03], [0.61, 7.67, 3.85], [3.78, 9.28, 7.38], [1.08, 1.82, 1.5], [8.54, 0.08, 3.09], [6.59, 5.33, 2.8], [3.82, 1.34, 10.43], [3.88, 1.59, 5.95]], "Fe": [[10.47, 7.66, 5.76], [1.99, 10.61, 0.64], [5.77, 5.04, 0.81], [1.23, 9.57, 4.49], [6.35, 5.44, 4.87], [4.85, 6.13, 9.43], [8.04, 5.9, 1.37], [9.51, 9.23, 4.13], [9.29, 10.66, 8.5], [8.47, 1.16, 1.23], [8.02, 7.41, 5.25], [7.35, 10.36, 10.39], [2.24, 0.47, 6.57], [2.91, 7.85, 8.79], [8.32, 8.51, 9.33], [1.24, 3.87, 0.7], [10.37, 1.41, 10.62], [10.53, 0.28, 2.41], [7.65, 3.61, 2.21], [8.55, 9.07, 6.86], [2.49, 7.47, 4.66], [6.46, 7.86, 0.72], [7.19, 7.44, 3.03], [2.33, 5.88, 10.09], [5.57, 0.87, 9.33], [3.56, 4.28, 2.08], [4.88, 0.27, 7.19], [6.19, 9.18, 6.5], [4.85, 0.69, 2.91], [8.92, 5.3, 6.09], [2.85, 8.92, 2.23], [6.92, 9.7, 4.27], [6.77, 10.22, 1.94], [10.25, 3.42, 5.31], [9.53, 2.37, 3.19], [5.38, 7.56, 4.85], [9.69, 6.97, 2.92], [7.52, 3.24, 5.04], [5.13, 8.69, 2.67], [2.08, 3.17, 6.06], [1.93, 8.66, 6.72], [7.14, 1.55, 3.28], [4.74, 6.29, 2.77], [6.59, 1.87, 7.23], [5.47, 3.5, 3.36], [10.2, 9.68, 10.61], [0.03, 10.18, 6.52], [8.5, 3.22, 7.4], [1.85, 1.91, 10.09], [7.93, 1.7, 9.26], [1.39, 3.33, 3.21], [0.66, 1.31, 4.82], [2.2, 0.5, 3.01], [3.55, 4.89, 7.81], [8.67, 8.81, 1.54], [9.16, 6.9, 7.8], [5.06, 3.35, 6.12], [4.13, 7.23, 6.82], [8.51, 5.11, 3.8], [6.74, 6.74, 7.3], [1.55, 8.24, 10.65], [4.7, 10.29, 0.69], [1.53, 4.01, 8.95], [3.43, 2.28, 4.16], [0.45, 8.72, 2.01], [3.77, 3.78, 10.42], [0.08, 8.44, 8.39], [1.05, 10.53, 8.85], [5.76, 1.2, 5.06], [10.0, 4.76, 8.49], [10.2, 4.64, 2.22], [3.32, 10.42, 9.11], [4.03, 7.27, 0.63], [7.42, 6.28, 9.71], [0.53, 5.56, 4.48], [3.17, 2.06, 1.54]], "Hf": [[8.6, 0.86, 5.64], [3.49, 5.08, 4.83], [3.92, 9.83, 4.91], [5.92, 2.18, 0.83], [6.12, 3.92, 8.87], [10.21, 6.66, 10.61], [8.9, 3.75, 10.59], [3.53, 2.29, 8.18], [1.25, 5.98, 7.14], [1.82, 6.25, 2.15], [0.18, 2.12, 7.7], [5.52, 8.73, 9.07]]}}, "density": {"method": "The volume that VASP's r²SCAN gave after the learned potential's quench.", "known_error": "Against 31 measured amorphous metals it was 3% high on average, and its root-mean-square error in a change was 9%.", "g_per_cm3": 8.86}}